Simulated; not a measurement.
{"formula": "ZrTi", "space_group": "Pnma", "property": "magnetic ground state among collinear orders", "method": {"name": "r²SCAN", "program": "dft", "known_error": "On metals with no moment on V to Ni or in an f shell in our tests, it told rightly whether a magnet has a net moment or is an antiferromagnet in 4 of 7, gave moments to 7 of 18 that have no magnetic order, and made weak magnets' moments several times too large. Its competing phases and elements may have used any of our builds. Put on one zero, their energies agreed within 0.13 meV per atom in nine of ten, but about one magnetic run in fifty ended in another state."}, "caution": "Some of these results are doubtful; see the notes after them.", "values": {"magnetic_order": "none", "kind_of_order_is_decided_in_this_method": true, "net_moment_μB_per_formula_unit": 0.0}, "structure": {"cell": {"a": 5.422, "b": 4.884, "c": 6.154}, "sites": [["Zr", "4c", 0.1036, 0.25, 0.1287], ["Ti", "4c", 0.0727, 0.25, 0.6227]], "relaxed_in": "r²SCAN", "starting_structure": "a calculated one from the Open Quantum Materials Database"}, "ground_state": {"method": "r²SCAN", "program": "dft", "energy_above_hull_meV_per_atom": 55}, "notes_on_the_results": {"notes": ["Another structure of this formula, one from OQMD in space group Amm2, lies 10 meV per atom below the crystal.", "No lower state came from starting with parallel or opposed spins."]}}